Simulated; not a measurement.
{"material": "amorphous Nb₆₅Ti₃₅ oxide", "family": "optical oxide films and glasses", "design": {"base": "Ti", "second": "Nb", "second_percent": 65, "third": null, "third_percent": 0, "fourth": null, "fourth_percent": 0}, "nominal_atomic_percent": {"Nb": 19.55, "O": 69.92, "Ti": 10.53}, "method": "One cell of this glass, which learned potentials quenched from the melt and DFT then relaxed. One cell's values scatter about the glass's. Springs kept the hot anions from pairing. So fast a quench leaves more disorder than a real glass has, and the composition may really crystallise or unmix. VASP then calculated the cells in r²SCAN+rVV10 at one k-point, without spin. A cell counts as relaxed if no force is over 0.15 eV/Å. A learned potential proposes how the ions follow a strain or a field, and directions in which it slides are pinned. That can leave one cell's modulus a fifth too high. The moduli are Voigt's averages, an upper bound. Neighbours are counted within 1.32 times the cation's usual distance to its three nearest anions, and their means are over the cations. The mean bond length averages each kind of bond's median. The formation energy is from the elements' crystals and molecules, whose runs had their own cutoff and k-meshes, with no correction. The electrons' responses are plain r²SCAN's. The spectrum is of independent electrons on a finer mesh, with the empty bands raised by HSE06's shift. Tauc's line is fitted where α is 30,000 to 200,000 per cm, and no gap is given where it ends well below the cells' lowest transitions. The index is at 633 nm, from ε∞ in a finite field, with that spectrum's dispersion.", "check_against_measurements": {"summary": "Against measurements on dense films and bulk glasses of oxides and oxynitrides, this method's mean error, and its root-mean-square error in a change, were: density 1% low and 5% (45 cases); Young's modulus 18% low and 21% (29 cases); index 1% high and 3% (34 cases); dielectric constant κ 3% low and 37% (76 cases); Tauc gap 13% low and 23% (31 cases, and 1 with no value). Over amorphous materials of all sorts, they were 1% high and 2% for 50 bond lengths, and 1% high and 13% for 53 coordination numbers. No formation energy or thermal conductivity was compared.", "properties": {"density": {"bar": "met", "least_change_taken_as_resolved": "12%"}, "Young's modulus": {"bar": "missed, with an error in a change of 21% (23% among films), against a bar of 11% and 64% for predicting no change", "least_change_taken_as_resolved": "26%"}, "refractive index": {"bar": "missed, with an error in a change of 4.1% among films, against a bar of 3.5% and 19% for predicting no change", "least_change_taken_as_resolved": "7%"}, "dielectric constant κ": {"bar": "missed, with an error in a change of 37% (45% among films), against a bar of 15% and 90% for predicting no change", "least_change_taken_as_resolved": "57%"}, "Tauc gap": {"bar": "missed, with an error in a change of 23%, against a bar of 9% and 39% for predicting no change", "least_change_taken_as_resolved": "26%"}, "mean bond length": {"bar": "missed, with an error in a change of 2.7% among films, against a bar of 2% and 22% for predicting no change", "least_change_taken_as_resolved": "4%"}, "mean coordination number": {"bar": "missed, with an error in a change of 13% (15% among films), against a bar of 10% and 69% for predicting no change", "least_change_taken_as_resolved": "17%"}}}, "doubts": [], "atoms_in_the_cell": {"Nb": 20, "O": 72, "Ti": 11}, "density_g_per_cm3": 4.261, "youngs_modulus_gpa": 79.268, "mean_coordination": 5.419, "mean_bond_length_angstrom": 1.925, "formation_energy_ev_per_atom": -2.99, "static_dielectric_constant": 26.957, "refractive_index": 2.262, "tauc_gap_ev": 4.14, "bulk_modulus_gpa": 49.874, "shear_modulus_gpa": 32.09, "electronic_dielectric_constant": 4.828, "hse06_gap_between_levels_at_gamma_ev": 4.145, "failures": [], "structure_from_the_learned_potential": {"cubic_cell_side_angstrom": 11.095, "positions_angstrom": {"Nb": [[9.586, 4.617, 0.601], [7.117, 7.535, 10.713], [11.084, 1.922, 7.236], [0.15, 9.263, 6.163], [7.575, 9.897, 3.81], [3.908, 11.055, 4.276], [8.252, 1.799, 5.908], [5.454, 2.457, 2.503], [2.716, 9.179, 8.774], [3.131, 2.984, 4.683], [8.493, 1.598, 1.835], [3.77, 7.724, 0.236], [5.072, 5.498, 6.419], [5.63, 11.087, 7.542], [3.437, 7.449, 3.681], [7.702, 8.03, 6.904], [0.275, 5.425, 8.356], [5.411, 1.888, 10.441], [10.99, 10.562, 2.676], [6.902, 4.423, 9.161]], "O": [[2.878, 9.449, 10.9], [1.647, 10.453, 2.265], [10.395, 8.769, 2.383], [7.264, 1.851, 3.244], [6.657, 0.205, 9.403], [2.154, 11.037, 9.087], [10.188, 6.68, 9.079], [10.325, 2.028, 5.612], [4.916, 1.732, 4.246], [5.096, 6.947, 2.843], [2.452, 1.135, 4.538], [6.694, 4.58, 7.375], [3.089, 7.459, 9.481], [11.078, 3.637, 0.237], [6.329, 6.221, 9.692], [0.391, 1.671, 9.435], [10.66, 3.787, 7.89], [5.198, 3.894, 9.84], [3.235, 9.23, 4.258], [3.857, 5.826, 0.147], [2.029, 1.549, 0.715], [5.564, 8.431, 0.166], [8.808, 10.902, 2.474], [7.185, 2.563, 9.538], [4.403, 3.838, 5.831], [4.146, 0.318, 2.305], [8.597, 4.746, 10.076], [0.483, 8.975, 9.371], [8.964, 8.213, 0.009], [9.077, 1.522, 11.019], [1.908, 6.418, 3.644], [2.915, 7.915, 1.828], [9.408, 10.462, 9.354], [8.854, 3.535, 1.917], [6.584, 1.483, 6.724], [4.37, 11.022, 6.128], [1.701, 4.108, 4.998], [6.17, 4.187, 2.476], [4.519, 1.509, 8.521], [6.091, 7.214, 6.929], [8.022, 8.583, 5.061], [4.335, 0.417, 10.795], [3.647, 3.488, 3.042], [6.675, 1.56, 0.935], [11.05, 10.391, 4.553], [0.08, 0.024, 7.374], [4.07, 5.437, 8.001], [8.177, 3.54, 5.264], [8.642, 6.366, 6.518], [0.112, 10.942, 0.194], [8.367, 0.195, 5.014], [7.854, 8.158, 8.907], [10.257, 6.174, 1.277], [5.823, 10.216, 3.961], [1.588, 5.302, 9.597], [10.338, 5.154, 4.669], [3.982, 6.602, 5.337], [6.513, 5.583, 4.776], [7.479, 6.35, 1.05], [8.43, 6.295, 3.35], [6.913, 9.881, 7.057], [10.611, 1.422, 2.125], [1.834, 9.05, 7.049], [4.418, 9.665, 8.372], [1.917, 2.222, 7.152], [7.638, 8.634, 2.383], [4.561, 2.689, 0.826], [1.128, 6.028, 6.868], [9.008, 1.626, 7.764], [9.777, 8.758, 7.276], [2.843, 3.172, 9.745], [0.24, 7.749, 5.204]], "Ti": [[8.538, 5.344, 5.033], [6.574, 5.889, 2.956], [8.322, 0.926, 9.415], [2.992, 0.001, 0.923], [9.115, 7.559, 1.946], [3.442, 4.94, 9.682], [9.766, 8.452, 9.322], [0.184, 10.836, 9.49], [2.689, 1.737, 8.735], [0.307, 1.762, 0.346], [0.832, 5.797, 5.016]]}}, "structure_relaxed_by_dft": {"cubic_cell_side_angstrom": 11.128, "positions_angstrom": {"Nb": [[9.554, 4.673, 0.616], [7.154, 7.509, 10.747], [0.046, 1.875, 7.368], [0.12, 9.31, 6.194], [7.606, 9.926, 3.786], [3.945, 11.089, 4.236], [8.367, 1.796, 5.909], [5.443, 2.494, 2.485], [2.66, 9.277, 8.791], [3.146, 2.99, 4.696], [8.499, 1.602, 1.854], [3.787, 7.766, 0.206], [5.114, 5.5, 6.406], [5.685, 0.039, 7.518], [3.452, 7.46, 3.662], [7.737, 8.049, 6.919], [0.321, 5.398, 8.425], [5.445, 1.973, 10.485], [11.018, 10.618, 2.667], [6.976, 4.438, 9.155]], "O": [[2.943, 9.544, 10.966], [1.661, 10.543, 2.285], [10.445, 8.806, 2.395], [7.243, 1.824, 3.225], [6.64, 0.244, 9.45], [2.008, 11.088, 9.17], [10.273, 6.668, 9.134], [10.408, 2.018, 5.722], [4.925, 1.738, 4.215], [5.138, 6.968, 2.855], [2.483, 1.13, 4.534], [6.749, 4.575, 7.368], [3.071, 7.576, 9.507], [11.018, 3.67, 0.202], [6.35, 6.201, 9.727], [0.097, 1.621, 9.532], [10.739, 3.762, 7.962], [5.276, 3.907, 9.896], [3.284, 9.246, 4.221], [3.906, 5.877, 0.083], [1.911, 1.602, 0.708], [5.608, 8.422, 0.153], [8.834, 10.912, 2.456], [7.252, 2.594, 9.599], [4.449, 3.829, 5.831], [4.139, 0.345, 2.214], [8.648, 4.814, 10.069], [0.461, 8.991, 9.424], [9.006, 8.188, 0.016], [9.04, 1.471, 11.102], [1.91, 6.439, 3.691], [2.918, 7.884, 1.811], [9.363, 10.444, 9.428], [8.824, 3.549, 1.904], [6.662, 1.462, 6.692], [4.452, 11.039, 6.068], [1.732, 4.108, 5.082], [6.191, 4.2, 2.475], [4.709, 1.667, 8.422], [6.126, 7.216, 6.937], [8.023, 8.632, 5.08], [4.051, 0.692, 10.571], [3.637, 3.532, 3.055], [6.619, 1.556, 0.936], [11.071, 10.403, 4.55], [0.021, 11.092, 7.452], [4.123, 5.431, 8.022], [8.245, 3.53, 5.239], [8.68, 6.384, 6.518], [0.039, 10.945, 0.29], [8.421, 0.194, 4.992], [7.897, 8.09, 8.942], [10.304, 6.184, 1.321], [5.852, 10.277, 3.877], [1.668, 5.295, 9.642], [10.397, 5.16, 4.686], [4.03, 6.598, 5.32], [6.551, 5.586, 4.783], [7.557, 6.298, 1.04], [8.469, 6.313, 3.366], [6.944, 9.888, 7.145], [10.591, 1.463, 2.179], [1.821, 9.113, 7.059], [4.329, 9.883, 8.384], [1.95, 2.058, 7.311], [7.671, 8.62, 2.389], [4.532, 2.757, 0.82], [1.15, 6.023, 6.929], [9.015, 1.601, 7.796], [9.781, 8.76, 7.321], [2.901, 3.129, 9.73], [0.226, 7.761, 5.288]], "Ti": [[8.594, 5.35, 5.039], [6.616, 5.912, 2.965], [8.329, 0.916, 9.441], [2.928, 0.065, 0.891], [9.188, 7.589, 1.95], [3.505, 4.905, 9.689], [9.796, 8.424, 9.348], [0.086, 10.844, 9.602], [2.942, 1.613, 8.846], [0.186, 1.792, 0.361], [0.853, 5.805, 5.072]]}}, "run_times": ["melt and quench on the learned potential PET-MAD-S 1.6 (with VASP's single points, to correct its pressure), 5 runs (100 to 103 atoms): 4,369 to 9,290 s each on 4 vCPUs (AMD EPYC, Intel Xeon).", "r²SCAN+rVV10 relaxation in VASP, 6 runs (100 to 103 atoms): 605 to 2,819 s each on 16 vCPUs (AMD EPYC, Intel Xeon).", "r²SCAN response to a field in VASP, 4 runs (100 to 103 atoms): 2,321 to 4,018 s each on 16 vCPUs (AMD EPYC, Intel Xeon).", "r²SCAN response to a field in VASP (again, by damped steps, as the Born charges had missed their sum rule), 2 runs (103 atoms): 5,253 to 7,002 s each on 16 vCPUs (AMD EPYC).", "r²SCAN+rVV10 force constants in VASP, 4 runs (100 to 103 atoms): 694 to 1,014 s each on 16 vCPUs (AMD EPYC, Intel Xeon).", "r²SCAN+rVV10 elastic constants in VASP, 6 runs (100 to 103 atoms): 1,095 to 3,212 s each on 16 vCPUs (AMD EPYC, Intel Xeon).", "HSE06 levels in VASP, 4 runs (100 to 103 atoms): 288 to 528 s each on 16 vCPUs (AMD EPYC, Intel Xeon).", "r²SCAN optical spectrum in VASP, 4 runs (100 to 103 atoms): 753 to 1,361 s each on 16 vCPUs (AMD EPYC, Intel Xeon).", "melt and quench on the learned potential PET-MAD-S 1.6 (103 atoms): 4,792 s on 4 vCPUs (Intel Xeon).", "r²SCAN response to a field in VASP (again, by damped steps, as the Born charges had missed their sum rule), with no result: 7,841 s on 16 vCPUs (AMD EPYC)."]}